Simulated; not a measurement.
{"formula": "La2RuAl3", "space_group": "R-3m", "property": "Mössbauer parameters", "of": {"nucleus": "99Ru"}, "method": {"name": "r²SCAN", "program": "dft", "known_error": "In our tests its isomer shifts missed 11 measured ones by 0.06 mm/s on average, of a range of 1.9."}, "notes": ["The parameters are for atoms at rest. Velocities are for the γ ray of 89.4 keV. The coupling is eQVzz, for the excited level's tabulated quadrupole moment Q of +231 mb (Stone, IAEA, INDC(NDS)-0833, 2021).", "The isomer shift is against Ru metal, from the density at the nucleus by a straight line that is fitted to the measured shifts of 11 sites. Four of those are complex ions, which we calculated in salts of our own choice. We haven't compared this nucleus's calculated couplings with measured ones."], "values": {"sites": {"Ru": {"isomer_shift_mm_per_s": -0.36, "quadrupole_coupling_mm_per_s": 0.24, "Vzz_1e21_V_per_m2": 3.1, "asymmetry": 0, "Vzz_axis": "along c"}}}, "structure": {"cell": {"a": 5.618, "c": 13.73}, "sites": [["La", "6c", 0, 0, 0.3739], ["Ru", "3a", 0, 0, 0], ["Al", "9d", 0.5, 0, 0.5]], "relaxed_in": "r²SCAN", "starting_structure": "a calculated one from the Alexandria database"}, "ground_state": {"method": "r²SCAN", "program": "dft", "energy_above_hull_meV_per_atom": 71, "magnetic_order": "none"}, "notes_on_the_results": {"notes": ["By Löwdin's projections, Ru's d orbitals hold 7.49 electrons, and dxy + dx²−y² − (dxz + dyz)/2 − dz² is +0.18, with z along the axis of Vzz. These counts move charge from anions to cations, so they compare only between sites with like neighbours, and to about 0.03 electron. A positive imbalance makes Vzz more positive, but uneven p orbitals, which aren't counted, often outweigh it.", "The remaining notes are on the crystal's structure and ground state.", "The crystal lies 71 meV per atom above another structure of this formula, one from Alexandria in space group P6_3/mmc."]}, "run_times": {"this_property": ["r²SCAN single point with electric field gradients (6 atoms, 15×15×15 k-mesh): 8 s on 16 vCPUs (Intel Xeon).", "r²SCAN single point with electric field gradients (6 atoms, 12×12×12 k-mesh): 17 s on 4 vCPUs (Intel Xeon).", "r²SCAN single point (6 atoms, 9×9×9 k-mesh): 11 s on 4 vCPUs (Intel Xeon).", "Together these used 4.0 vCPU-minutes."]}}